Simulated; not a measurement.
{"formula": "Ta5Ga2Si", "space_group": "I4/mcm", "property": "optical response and colour of a metal", "method": {"name": "r²SCAN", "program": "dft", "known_error": "In our tests on 21 metals, its reflectance near 633 nm missed the measured one by 4 percentage points in the median, but by 19 to 28 in copper, TiN and AuAl₂, and in an earlier test by 38 in VN."}, "notes": ["The spectrum is that of independent particles, without local fields or spin–orbit coupling. The free electrons' damping isn't calculated, but taken as 0.1 eV. The transitions between bands are smeared by 0.1 eV, and their lifetimes, which would smooth peaks and dips, are left out.", "A reflectance is a flat surface's at normal incidence, and the colour is that of its mirror reflection in daylight. They and ε are means over polarisations. The film is free-standing and has that mean ε, and the sunlight is AM1.5G. The sphere is far smaller than the wavelength, and a value for a range is a mean over photon energy.", "The lowest plasmon is taken as the first energy at which ε₁ rises through zero with an ε₂ under 2, or under 5 if that zero is sharp. The strongest peak of energy loss can lie far higher. Over 8 eV ε₁ often grazes zero, so the plasmon can be many eV wide, and another zero could have counted. Its energy hasn't been tested against measurement."], "values": {"unscreened_plasma_energy_of_free_electrons_eV": 3.26, "polarisation_of_plasmon_and_onset": "none, as they are those of the mean ε", "lowest_plasmon_eV": 20.2, "interband_onset_eV": null, "reflectance_percent": {"450 nm": 45, "550 nm": 48, "633 nm": 51, "650 nm": 52}, "permittivity_at_633_nm": {"ε1": 3.0, "ε2": 19}, "interband_ε2": {"0.5 eV": 51, "0.75 eV": 32, "1 eV": 29, "1.25 eV": 33, "1.5 eV": 29, "2 eV": 19, "3 eV": 15, "5 eV": 13}, "colour_CIELAB": {"L*": 75, "a*": 0, "b*": 3, "C*": 3}, "sunlight_absorbed_by_an_opaque_piece_percent": 46, "daylight_through_a_10_nm_film_percent": 25, "width_of_hyperbolic_range_eV": 0.0, "absorption_of_a_small_sphere_in_water_um2_per_um3": {"400 to 700 nm": 13, "700 to 1350 nm": 4.6}, "mean_interband_ε2_from_800_to_2500_nm": 33}, "structure": {"cell": {"a": 6.615, "c": 11.954}, "sites": [["Ta", "4c", 0, 0, 0], ["Ta", "16l", 0.1647, 0.6647, 0.1543], ["Ga", "8h", 0.368, 0.868, 0], ["Si", "4a", 0, 0, 0.25]], "relaxed_in": "r²SCAN", "starting_structure": "a calculated one, made by putting other elements into a structure from the Materials Project or the Crystallography Open Database and relaxing it with the learned potential PET-OMat"}, "ground_state": {"method": "r²SCAN", "program": "dft", "energy_above_hull_meV_per_atom": 33, "magnetic_order": "none"}, "notes_on_the_results": {"notes": ["The free electrons' plasma energy is 3.26 eV (3.2 across c and 3.4 along c). The mean ε₁ first rises through zero at 0.73 eV, but with an ε₂ of 35 that is too damped to count as a plasmon. The lowest zero that is sharp, or has little loss, is the plasmon at 20.20 eV.", "The mean ε₂ of the transitions between bands is already over 1 at 0.3 eV, the lowest energy that is looked at, so no onset is given. A clear window, in which it stays under 1 just above the plasmon, is looked for only where the plasmon lies under 5 eV.", "At 633 nm, depending on the polarisation, it reflects 50% across c and 53% along c, a contrast of 3 points.", "The absorption of a small sphere of it in water has no strong, clear peak between 0.5 and 5 eV, but rises to 40 μm² per μm³ by 5 eV. The sphere's plasmon needs ε₁ near −3.5 and a small ε₂.", "From 7.04 eV to 7.54 eV, ε₁ is negative for one polarisation and positive for another, and that is the widest of several such stretches. But to count as hyperbolic it has to be larger in size than ε₂ in both, and no such range is 0.05 eV wide. Within that stretch it comes nearest at 7.38 eV, where ε is 1.2 + 8.5i across c and −1.0 + 7.4i along c."]}, "run_times": {"this_property": ["r²SCAN single point with independent-particle optics (16 atoms, 245 k-points, 224 bands, k·p interpolation between the k-points): 2.5 min on 4 vCPUs (AMD EPYC)."]}}